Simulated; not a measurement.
{"step": "Co(CH3N(CH3)CH2CHN(CH3)CH3)Cl* → Co(CH3N(CH3)CH2CHN(CH3)CH3)* + Cl*", "face": "Co(0001)", "about": "Part of a network of reactions for the thermal atomic layer deposition of Co on itself. The slab was cut from the crystal at rev-vdW-DF2's lattice (a = 2.478, c = 4.003 Å), and is 6.0 Å thick, with its lowest 50% of atoms held. It's a magnet in rev-vdW-DF2, with up to 1.7 μB on an atom, and the learned potentials that proposed its structures take no spin. In rev-vdW-DF2's tests of this slab with Cl, CO and an adatom, a finer k-mesh than the energies' moved an energy of adsorption by up to 0.02 eV (1.2%), a wider cell (where the site was the same) by 0.01 eV (0.7%), and more held layers by 0.02 eV (0.9%), where the percentages are of those energies' mean size. r²SCAN+rVV10 makes the clean slab a stronger magnet than rev-vdW-DF2 does (1.80 μB an atom against 1.67), and can stand apart on it: counted from CH₄ and H₂, it puts a C atom 0.67 eV higher, against at most 0.13 on the pure metals without spin.", "method": "Plane-wave PAW DFT in our DFT code. rev-vdW-DF2 made the structures and vibrations, from starts that learned potentials proposed, and r²SCAN+rVV10, optB88-vdW and RPBE are single points on those structures. optB88-vdW is close kin to rev-vdW-DF2, so their agreement shows little, and RPBE has no dispersion, so it binds large fragments too weakly. A star marks what is adsorbed. Each fragment is alone in its cell on a clean face, where a film that grows is crowded and rough. Energies are electronic, with no zero-point energy unless they say so. The slab is Co100, with its lowest 50 atoms held, in a cell of 1.33 nm² by 25 Å, with a dipole correction. Its k-mesh is 2×2 shifted for structures and 2×2 shifted for energies, which are extrapolated from a Gaussian smearing of 0.2 eV. Each energy had a search for lower electronic states. rev-vdW-DF2's also tested for a magnet, and the other methods have spin only where it found one. Wavenumbers are with the slab held still, so by the reduced mass the stretch of a bond to one of its atoms is too low, by up to about half where that atom is much the lighter. Reactants and products are each at their lowest found, and apart, from runs that aren't among those timed here. Atoms count as bonded within 1.22 times the sum of their covalent radii plus 0.1 Å, and hollows of different stacking aren't told apart.", "search": "The learned potential PET-MAD began 18 scans and 40 guesses with the bonds half made, and refined the lowest, which it also tried at 24 other places. Another learned potential climbed from 32 copies of the lowest tops. DFT tried 3 of the lowest paths, and a lower one may exist. Moves between sites and conformers are taken to be faster than the step. One calculator jumped between all these structures, which is the likely cause of any warning on its trajectory's energy.", "known_errors": ["Against 15 barriers of small molecules on Ru, Rh, Ir and NiAl, derived from measurements (three are those of functionals that match molecular beams, one of them RPBE), the mean absolute error was 0.41 eV (46% of the mean size) in rev-vdW-DF2, 0.50 (55%) in r²SCAN+rVV10, 0.35 (39%) in optB88-vdW and 0.16 (18%) in RPBE. On average rev-vdW-DF2 put the 7 from the gas 0.56 eV (77%) too low, the 5 splittings on the surface 0.29 eV (31%) too low and the 3 recombinations 0.28 eV (22%) too high. In rev-vdW-DF2, 29 differences between them of over 0.2 eV (0.87 on average) were 58% off, and 86% had the right sign. So rev-vdW-DF2 missed our pass mark (0.2 eV and 25%, with differences under 50% off and 85% right in sign). RPBE met it. Trends between faces are barely tested. No measured case had a halogen, a precursor or a large ligand, or was on Mo or a silicide.", "In all 26 whole reactions that were checked against tabulated enthalpies (of metal halides, carbonyls and RuO₄), all four methods put the way from the gaseous precursor to the film too far uphill, by a mean 1.6 to 1.9 eV a molecule (47% to 57% of the mean size). Their spread doesn't show this error, and how it's shared among the steps is unknown.", "A random 162 steps were searched again on PET-MAD alone, about three times as hard and from another seed. In rev-vdW-DF2 its top was over 0.1 eV lower (about 14% of a typical barrier) in 24, and that much higher in 11. Only 10 of the lower ones were converged saddles that lead to the products, and those were at most 0.5 eV lower.", "As a test of the program alone, VASP made r²SCAN+rVV10 single points on the same structures for 1099 steps of smaller fragments without spin. Its barriers differed from our DFT code's by a mean 0.004 eV (0.6% of their mean size), and by at most 0.03."], "outcome": "The top is a saddle that was converged on DFT's forces, with a negative curvature along its mode. DFT relaxations from its two sides gave the structures before and after it. Those could stop at 0.05 eV/Å, so either may be a shelf and no true minimum.", "top_above_the_reactants_eV": {"rev-vdW-DF2": 0.1, "r²SCAN+rVV10": 0.17, "optB88-vdW": 0.12, "RPBE": 0.16, "range": "0.07 eV, 51% of their mean size (0.07 eV without RPBE)"}, "reaction_energy_eV": {"rev-vdW-DF2": -0.21, "r²SCAN+rVV10": -0.12, "optB88-vdW": -0.19, "RPBE": -0.15, "range": "0.09 eV, 54% of their mean size (0.09 eV without RPBE)", "signs": "agree"}, "rates": {"about": "By transition-state theory, at kT/h over the highest in free energy of the top and the two sides, with no tunnelling, diffusion or count of equivalent paths. Where two fragments meet, a constant is per site, and is to be multiplied by both coverages. The adsorbate's atoms vibrate harmonically on a rigid slab, with imaginary modes and those under 50 cm⁻¹ raised to that, which understates the entropy of what is loosely bound.", "°C": [200, 300, 400], "forward": {"rev-vdW-DF2_zero_point_change_to_the_top_eV": -0.01, "rev-vdW-DF2_prefactor_over_the_top_at_300_°C_per_s": "3.5e+12", "log10_rate_constant_per_s": {"rev-vdW-DF2": [11.6, 11.8, 11.9], "r²SCAN+rVV10": [10.9, 11.2, 11.4], "optB88-vdW": [11.4, 11.6, 11.8], "RPBE": [10.9, 11.2, 11.4], "range": [0.7, 0.6, 0.5], "range_without_RPBE": [0.7, 0.6, 0.5]}}, "backward": {"rev-vdW-DF2_zero_point_change_to_the_top_eV": -0.01, "rev-vdW-DF2_prefactor_over_the_top_at_300_°C_per_s": "4.1e+12", "log10_rate_constant_per_s": {"rev-vdW-DF2": [9.3, 9.9, 10.3], "r²SCAN+rVV10": [9.6, 10.1, 10.5], "optB88-vdW": [9.4, 10.0, 10.4], "RPBE": [9.3, 9.9, 10.3], "range": [0.3, 0.2, 0.2], "range_without_RPBE": [0.3, 0.2, 0.2]}}}, "in_rev-vdW-DF2": {"apart": {"Co(CH3N(CH3)CH2CHN(CH3)CH3)Cl*": "Co to 4 Co; N to 1 Co; C to 2 Co; H to 1 Co; Cl to 1 Co", "Co(CH3N(CH3)CH2CHN(CH3)CH3)*": "Co to 3 Co; N to 1 Co; C to 1 Co", "Cl*": "Cl to 3 Co"}, "along_the_path": {"before": {"eV_against_the_top_on_the_structures_mesh": -0.11, "parting_Co1–Cl25_Å": 2.29, "bonded": "Co to 4 Co; N to 1 Co; C to 2 Co; H to 1 Co; Cl to 1 Co"}, "top": {"eV_against_the_top_on_the_structures_mesh": 0.0, "parting_Co1–Cl25_Å": 2.79, "bonded": "Co to 4 Co; N to 1 Co; C to 1 Co; Cl to 2 Co"}, "after": {"eV_against_the_top_on_the_structures_mesh": -0.05, "parting_Co1–Cl25_Å": 3.31, "bonded": "Co to 4 Co; N to 1 Co; C to 1 Co; Cl to 3 Co"}}, "at_the_top": {"bonds_to_the_slab_Å": {"Co1–Co(s)": [2.2, 2.2, 2.59, 2.6], "N6–Co(s)": [2.1], "C11–Co(s)": [2.04], "Cl25–Co(s)": [2.34, 2.42]}, "own_bonds_Å": {"C2–N6": 1.48, "N6–C7": 1.47, "N6–C11": 1.5, "C11–C13": 1.55, "Co1–N16": 2.03, "C13–N16": 1.51, "N16–C17": 1.48, "N16–C21": 1.49}, "bader_charge_e": -0.44, "bader_charges_e": {"Co1": 0.33, "C2": 0.29, "N6": -0.94, "C7": 0.3, "C11": 0.06, "C13": 0.28, "N16": -0.94, "C17": 0.29, "C21": 0.28, "Cl25": -0.57}, "work_function_eV": {"clean": 5.22, "with_it": 3.57}, "d_band_centre_of_the_bonded_atoms_when_clean_eV": -1.39, "moment_of_the_cell_μB": {"clean": 165.6, "with_it": 166.48}, "largest_move_of_a_slab_atom_Å": 0.23, "wavenumbers_cm-1": "80i 53 72 85 96 113 125 142 157 186 187 192 210 219 246 264 282 291 308 333 382 425 446 458 479 548 591 724 798 891 921 945 984 1000 1006 1070 1075 1095 1139 1147 1153 1197 1206 1244 1265 1321 1363 1370 1387 1393 1397 1410 1422 1426 1429 1433 1438 1446 1449 1466 2489 2857 2872 2878 2893 2899 2943 2959 2977 2993 2995 3008 3014 3033 3079", "structure_Å": "Co1 0.00 0.00 1.67; C2 0.68 5.32 2.94; H3 -0.15 5.86 2.46; H4 0.41 5.08 3.98; H5 1.57 5.96 2.93; N6 0.98 4.08 2.18; C7 2.11 3.41 2.83; H8 3.01 4.03 2.73; H9 2.30 2.43 2.34; H10 1.91 3.26 3.91; C11 -0.24 3.23 1.95; H12 -1.05 4.02 1.86; C13 -0.82 2.44 3.14; H14 -0.64 2.98 4.10; H15 -1.91 2.45 2.96; N16 -0.47 0.99 3.38; C17 0.64 0.79 4.33; H18 0.45 1.34 5.28; H19 0.74 -0.28 4.55; H20 1.58 1.14 3.90; C21 -1.68 0.31 3.93; H22 -2.50 0.38 3.20; H23 -1.98 0.77 4.89; H24 -1.45 -0.75 4.09; Cl25 1.20 -2.49 2.07; Co(s) -1.35 0.03 -0.07; Co(s) -0.03 -2.07 0.12; Co(s) 1.32 0.08 -0.09; Co(s) -0.03 2.16 0.22; Co(s) 1.27 4.33 0.11; Co(s) 2.50 -2.11 0.06"}}, "notes": ["Whatever has over nine atoms other than H is in a wider cell than the rest. Each energy is taken against its own cell's clean slab."], "doubts": ["Some of these results are doubtful; see the notes after them."], "notes_on_the_results": {"doubts": ["The top changes the cell's moment by +0.9 μB in rev-vdW-DF2, but by +3.0 in r²SCAN+rVV10, so their magnetic states may differ."]}, "run_times": ["a search for a fragment's poses with the learned potential PET-MAD (125 atoms): 2,748 s on 16 vCPUs (Intel Xeon).", "a search for a step's saddles with the learned potential PET-MAD (125 atoms): 2,054 s on 16 vCPUs (Intel Xeon).", "rev-vdW-DF2 search for a saddle and its ends in our DFT code, with the learned potential PET-MAD choosing the steps, 2 runs (125 atoms): 2,172 to 7,560 s each on 16 vCPUs (AMD EPYC, Intel Xeon).", "rev-vdW-DF2 relaxation of a slab in our DFT code (100 atoms): 225 s on 16 vCPUs (AMD EPYC).", "rev-vdW-DF2 single point on a slab in our DFT code, with a search for lower electronic states, 3 runs (100 to 125 atoms): 552 to 685 s each on 16 vCPUs (Intel Xeon).", "r²SCAN+rVV10 single point on a slab in our DFT code, with a search for lower electronic states, 2 runs (100 to 125 atoms): 836 to 949 s each on 16 vCPUs (AMD EPYC, Intel Xeon).", "optB88-vdW single point on a slab in our DFT code, with a search for lower electronic states, 2 runs (100 to 125 atoms): 289 to 677 s each on 16 vCPUs (AMD EPYC, Intel Xeon).", "RPBE single point on a slab in our DFT code, with a search for lower electronic states, 2 runs (100 to 125 atoms): 297 to 820 s each on 16 vCPUs (AMD EPYC, Intel Xeon).", "searches for saddles and their ends with a learned potential, and not DFT (125 atoms): 25 s on one shared H100.", "rev-vdW-DF2 force constants of an adsorbate by finite differences in our DFT code, 5 runs (125 atoms): 1,688 to 3,176 s each on 16 vCPUs (AMD EPYC, Intel Xeon)."]}